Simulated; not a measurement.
{"formula": "FeV4O12", "space_group": "P1", "property": "a calculation that gave no result", "of": {"calculation": "a switching path"}, "method": {"name": "a switching path, for the crystal as relaxed in r²SCAN+U (U = 2.5 eV on Fe and 1 eV on V)", "program": "The DFT code for the ground state"}, "notes": ["The remaining notes are on the crystal's structure and ground state.", "In our tests on oxides, the gap in r²SCAN with a U missed measured ones by 0.5 eV on average, and was about as often too wide as too narrow.", "r²SCAN+U can choose the wrong magnetic order, or give one to a crystal that really has none."], "structure": {"cell": {"a": 5.927, "b": 6.534, "c": 6.575, "alpha": 78.11, "beta": 75.57, "gamma": 76.08}, "sites": [["Fe", "1a", 0, 0, 0], ["V", "1a", 0.053, 0.8396, 0.5366], ["V", "1a", 0.5251, 0.226, 0.3172], ["V", "1a", 0.5278, 0.7232, 0.7177], ["V", "1a", 0.9995, 0.4389, 0.1576], ["O", "1a", 0.0562, 0.2962, 0.9624], ["O", "1a", 0.0801, 0.9626, 0.286], ["O", "1a", 0.2315, 0.367, 0.2997], ["O", "1a", 0.3305, 0.6784, 0.5772], ["O", "1a", 0.372, 0.908, 0.8955], ["O", "1a", 0.5096, 0.0461, 0.5347], ["O", "1a", 0.5302, 0.5323, 0.9159], ["O", "1a", 0.6615, 0.0939, 0.1144], ["O", "1a", 0.7244, 0.3897, 0.3214], ["O", "1a", 0.8369, 0.684, 0.5868], ["O", "1a", 0.9739, 0.0185, 0.7018], ["O", "1a", 0.9747, 0.6964, 0.0521]], "relaxed_in": "r²SCAN+U (U = 2.5 eV on Fe and 1 eV on V)", "starting_structure": "a calculated one from the Alexandria database"}, "ground_state": {"method": "r²SCAN+U", "program": "dft", "energy_above_hull_meV_per_atom": 107, "magnetic_order": "antiferromagnetic", "kind_of_order_is_decided_in_this_method": false}, "notes_on_the_results": {"notes": ["The polarisation would be the change from a reference, a non-polar structure halfway to the reversed crystal, and each one that DFT was given couldn't be relaxed, or changed too far as it relaxed. The search found only far references, which take a large shear, or a shift of over 1.2 Å for some atom or 0.56 Å as a root mean square. A real crystal may well not switch by so long a route. Of four far references that were found, DFT was given only the two that a learned potential, PET-OMat, chose after relaxing each itself. No value here is the potential's.", "The remaining notes are on the crystal's structure and ground state.", "The crystal's relaxation began in space group C2 with 17 atoms in the primitive cell, and didn't keep that symmetry."]}, "run_times": {"this_calculation": ["The learned potential PET-OMat, screening of polarisation-switching paths (34 atoms, 4 paths): 45 s on 4 vCPUs (Intel Xeon).", "r²SCAN+U relaxation, 5 runs (34 atoms, spin-polarised): from 35 s (40 k-points, 2 steps) to 3.0 min (100 k-points, 2 steps) on 16 vCPUs (AMD EPYC), summing to 9.5 min.", "r²SCAN+U single point (34 atoms, 96 k-points, spin-polarised): 22 s on 16 vCPUs (AMD EPYC).", "r²SCAN+U relaxation, unconverged (34 atoms, 24 k-points, spin-polarised, 30 steps): 6.1 min on 16 vCPUs (AMD EPYC).", "Together these used 4.3 vCPU-hours."]}}